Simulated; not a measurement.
{"material": "P6₃/mmc Zr(0001) on Fm-3m Rh(111)", "family": "joints between two conductors", "design": {"substrate": "Rh", "film": "Zr", "fit": 1}, "method": "One abrupt interface between two stoichiometric slabs in vacuum, at 0 K, with the film strained to the substrate. Each crystal was relaxed beforehand in r²SCAN+rVV10 in VASP. The learned potential PET-MAD ranked its faces and endings, and with D3 chose the arrangement, and but for a ferromagnet set the film's thinning and inner displacements and each slab's far face, which DFT holds as they are. r²SCAN+rVV10 in our DFT code (PAW, 480 eV, dipole correction) relaxed up to 6 Å on each side of the interface, and the same atoms of each slab alone, for up to three pairs of endings. The values are those of the pair with the highest work of separation less what its two cuts cost in the potential.", "check_against_measurements": {"summary": "The works were compared with published values for 30 pairs. The 6 pairs of solid elements, whose values rest on estimated surface energies, were 0.27 J/m² off (root mean square), but the 24 of a metal on a carbide, nitride or boride, mostly measured as liquid drops and then raised by 28% (the median by which the solid metals' calculated surface energies exceed their liquids' measured surface tensions), were 1.3 J/m² too high on average, and their differences hardly beat predicting none (1.15 against 1.26 J/m²). The work functions of 41 faces, nearly all of elements, were 0.31 eV off, and 0.11 eV too low on average. Works between other compounds, and the distance, are unchecked. About a fifth of the library was added after this comparison: most of its magnets, ordered alloys and semimetals, every crystal of over 24 atoms, and those with Pr, Nd or a noble gas.", "properties": {"work of separation": {"bar": "missed, with an error in a change of 1.18 J/m², against a bar of 0.45 and 1.44 for predicting no change", "least_change_taken_as_resolved": "1.45 J/m²"}, "contact potential": {"bar": "missed, with an error in a change of 0.41 eV, against a bar of 0.30 and 0.82 for predicting no change", "least_change_taken_as_resolved": "0.45 eV"}}}, "warnings": ["Nothing tests whether the two crystals would react, or whether this interface could be grown. Other faces, endings or oxygen contents can give very different values."], "substrate": {"formula": "Rh", "space_group": "Fm-3m", "lattice_lengths_A": [3.795, 3.795, 3.795], "face": "(111)", "cells_in_the_ending": 1, "outer_planes_before_relaxing": "Rh, Rh at 2.2 Å", "bare_work_function_eV": 5.22}, "film": {"formula": "Zr", "space_group": "P6_3/mmc", "lattice_lengths_A": [3.236, 3.236, 5.14], "face": "(0001)", "cells_in_the_ending": 1, "outer_planes_before_relaxing": "Zr, Zr at 2.6 Å", "bare_work_function_eV": 4.3}, "fit": "3 cells of Zr(0001) on 4 of Rh(111), with [01-10] along [10-1], in 24.9 Å² and 39 atoms; the film is strained by −4.3% and −4.3% in the plane and +3.2% along its normal", "values": {"work_of_separation_J_per_m2": 5.71, "shortest_distance_across_A": 2.48, "contact_potential_eV": -0.93}, "standard_errors": {}, "definitions": {"work_of_separation_J_per_m2": "The energy to part the interface into two relaxed slabs, with the film still strained.", "shortest_distance_across_A": "The shortest distance between an atom of the substrate and one of the film.", "contact_potential_eV": "The film's work function less the substrate's, on the bare faces that join."}, "search": ["the learned potential PET-MAD, with D3's dispersion, relaxed 32 placings, and has a work of separation of 5.59 J/m² for this one", "Zr ends, before relaxing and in one cell of its face, in Zr, Zr at 2.6 Å"], "other_endings": [], "bonding": "shortest distance across 2.48 Å (Zr–Rh, the film's atom first); contacts within 1.17 times their covalent radii and 0.7 Å of both atoms' shortest: Zr–Rh 24.1 per nm² at 2.48–2.84 Å", "structure": {"cell_A": [[5.366, 0.0, 0.0], [-2.683, 4.647, 0.0], [0.0, 0.0, 38.4]], "symbols": "Rh Rh Rh Rh Rh Rh Rh Rh Rh Rh Rh Rh Rh Rh Rh Rh Rh Rh Rh Rh Rh Rh Rh Rh Zr Zr Zr Zr Zr Zr Zr Zr Zr Zr Zr Zr Zr Zr Zr", "substrate_atoms": 24, "positions_from_the_learned_potential_A": [[1.34, 0.77, 7.4], [0.0, 1.55, 9.54], [0.01, 0.0, 11.71], [1.35, 0.78, 13.9], [0.04, 1.55, 16.06], [0.02, 0.01, 18.37], [0.0, 3.1, 7.4], [-1.34, 3.87, 9.54], [-1.34, 2.33, 11.71], [0.01, 3.1, 13.9], [-1.35, 3.85, 16.06], [4.07, 2.24, 18.29], [4.03, 0.77, 7.4], [2.68, 1.55, 9.54], [2.69, 0.0, 11.71], [4.03, 0.78, 13.9], [2.69, 1.55, 16.06], [2.61, 0.01, 18.28], [2.69, 3.1, 7.4], [1.34, 3.87, 9.54], [1.35, 2.33, 11.71], [2.69, 3.11, 13.9], [1.34, 3.91, 16.06], [1.4, 2.41, 18.28], [1.0, 1.57, 31.0], [1.89, 0.02, 28.51], [1.0, 1.58, 25.85], [1.89, 0.01, 23.21], [0.99, 1.55, 20.57], [-1.68, 3.12, 31.0], [-0.79, 1.57, 28.51], [-1.68, 3.13, 25.85], [-0.8, 1.55, 23.2], [-1.69, 3.15, 20.57], [3.68, 0.02, 31.0], [1.89, 3.12, 28.51], [3.68, 0.03, 25.85], [1.89, 3.12, 23.2], [3.7, 0.02, 20.54]], "relaxed_positions_A": [[1.34, 0.77, 7.4], [0.0, 1.55, 9.54], [0.01, 0.0, 11.71], [1.35, 0.78, 13.9], [0.05, 1.55, 16.06], [0.02, 0.01, 18.36], [0.0, 3.1, 7.4], [-1.34, 3.87, 9.54], [-1.34, 2.33, 11.71], [0.01, 3.1, 13.89], [-1.34, 3.85, 16.06], [4.08, 2.24, 18.3], [4.03, 0.77, 7.4], [2.68, 1.55, 9.54], [2.69, 0.0, 11.71], [4.04, 0.78, 13.9], [2.7, 1.55, 16.07], [2.62, 0.01, 18.29], [2.69, 3.1, 7.4], [1.34, 3.87, 9.54], [1.35, 2.33, 11.71], [2.69, 3.1, 13.9], [1.35, 3.9, 16.06], [1.41, 2.4, 18.29], [0.96, 1.56, 31.09], [1.85, 0.01, 28.6], [0.96, 1.56, 25.94], [1.84, 0.0, 23.19], [0.93, 1.54, 20.57], [-1.72, 3.11, 31.09], [-0.84, 1.56, 28.6], [-1.72, 3.11, 25.94], [-0.84, 1.54, 23.18], [-1.74, 3.14, 20.57], [3.64, 0.01, 31.09], [1.85, 3.1, 28.6], [3.64, 0.01, 25.94], [1.84, 3.1, 23.18], [3.66, 0.01, 20.56]], "largest_force_eV_per_A": 0.032}, "run_times": ["structure search with the learned potential PET-MAD and D3 (39 atoms): 87 s on 16 vCPUs (Intel Xeon).", "r²SCAN+rVV10 relaxation of a slab in our DFT code, 3 runs (15 to 39 atoms): 41 to 111 s each on 16 vCPUs (AMD EPYC, Intel Xeon).", "r²SCAN+rVV10 single point of a slab in our DFT code, 3 runs (15 to 39 atoms): 30 to 133 s each on 16 vCPUs (AMD EPYC, Intel Xeon)."]}